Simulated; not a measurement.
{"formula": "Rb2PtI4Br2", "space_group": "I4/mmm", "property": "spin–orbit splittings at the band edges", "method": {"name": "r²SCAN with spin–orbit coupling", "program": "dft", "known_error": "In our tests on 11 semiconductors with no atom heavier than tellurium, r²SCAN's split-off energies were typically 5% under the measured ones (in Carrier and Wei, arXiv:cond-mat/0403409), while its gaps are usually too narrow, and its spin splittings have had only one test against measurement (Sakano et al., arXiv:1205.3005)."}, "notes": ["The bands, and so the gap, were made self-consistent with spin–orbit coupling, with no atom moved.", "The crystal has an inversion, which with time reversal keeps every level twofold, so no band's spins are split.", "Coordinates of k are in the reciprocal axes of the conventional cell."], "caution": "The crystal's structure or ground state is in some doubt; see the notes after the results.", "values": {"r²SCAN_gap_without_the_coupling_eV": 0.48, "r²SCAN_gap_with_the_coupling_eV": 0.43, "valence_top_at": "Γ", "conduction_bottom_at": "near k = (0.5, 0.5, 0.02)", "valence_spin_splitting_meV": 0, "valence_spin_splitting_coefficient_α_eV_Å": 0, "conduction_spin_splitting_meV": 0, "conduction_spin_splitting_coefficient_α_eV_Å": 0}, "structure": {"cell": {"a": 7.81, "c": 10.7}, "sites": [["Rb", "4d", 0, 0.5, 0.25], ["Pt", "2a", 0, 0, 0], ["I", "8h", 0.2428, 0.2428, 0], ["Br", "4e", 0, 0, 0.2332]], "relaxed_in": "r²SCAN+rVV10", "starting_structure": "a calculated one from the Alexandria database"}, "ground_state": {"method": "r²SCAN+rVV10", "program": "dft", "energy_above_hull_meV_per_atom": 8, "magnetic_order": "none"}, "notes_on_the_results": {"notes": ["Without the coupling, neither edge is a threefold level that lies clear of the other bands, so no split-off energy is given.", "The remaining notes are on the crystal's structure and ground state.", "In r²SCAN+rVV10, a gap as narrow as this crystal's is often half the real one, or less."]}, "run_times": {"this_property": ["r²SCAN single point, 2 runs (9 atoms): 8 s (3×3×3 k-mesh) and 8 s (5×5×5 k-mesh) on 4 vCPUs (AMD EPYC).", "r²SCAN single point with band energies, 3 runs (9 atoms, 75 k-points): from 11 s (bands at 23 k-points) to 19 s (bands at 60 k-points) on 4 vCPUs (AMD EPYC), summing to 41 s.", "r²SCAN+SOC single point with band energies (9 atoms, 75 k-points, with a search for the band edges over many further k-points): 13 s on 16 vCPUs (AMD EPYC).", "Together these used 7.3 vCPU-minutes."]}}